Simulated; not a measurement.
{"formula": "CrH2C4PO4", "space_group": "Cmce", "property": "spin–orbit splittings at the band edges", "method": {"name": "r²SCAN with spin–orbit coupling", "program": "dft", "known_error": "In our tests on 11 semiconductors with no atom heavier than tellurium, r²SCAN's split-off energies were typically 5% under the measured ones (in Carrier and Wei, arXiv:cond-mat/0403409), while its gaps are usually too narrow, and its spin splittings have had only one test against measurement (Sakano et al., arXiv:1205.3005)."}, "notes": ["The bands, and so the gap, were made self-consistent with spin–orbit coupling, with no atom moved.", "The crystal has an inversion, which with time reversal keeps every level twofold, so no band's spins are split.", "The remaining notes are on the crystal's structure and ground state.", "In a crystal of molecules, the gap in r²SCAN+rVV10 was typically 35 to 45% narrower than by G₀W₀ in our tests."], "structure": {"cell": {"a": 12.115, "b": 11.292, "c": 9.523}, "sites": [["Cr", "8d", 0.1208, 0, 0], ["H", "8f", 0, 0.1713, 0.2271], ["H", "8f", 0, 0.2567, 0.0239], ["C", "16g", 0.1222, 0.0734, 0.8232], ["C", "16g", 0.2323, 0.1, 0.0628], ["P", "8f", 0, 0.1427, 0.0832], ["O", "16g", 0.1267, 0.1162, 0.7139], ["O", "16g", 0.1967, 0.1585, 0.3972]], "relaxed_in": "r²SCAN+rVV10", "starting_structure": "a measured one from the Crystallography Open Database"}, "values": {"r²SCAN_gap_without_the_coupling_eV": 2.23, "r²SCAN_gap_with_the_coupling_eV": 2.23, "valence_top_at": "Γ", "conduction_bottom_at": "Γ", "valence_spin_splitting_meV": 0, "valence_spin_splitting_coefficient_α_eV_Å": 0, "conduction_spin_splitting_meV": 0, "conduction_spin_splitting_coefficient_α_eV_Å": 0}, "ground_state": {"method": "r²SCAN+rVV10", "program": "dft", "energy_above_hull_meV_per_atom": 687, "magnetic_order": "none"}, "notes_on_the_results": {"notes": ["Without the coupling, neither edge is a threefold level that lies clear of the other bands, so no split-off energy is given.", "The remaining notes are on the crystal's structure and ground state.", "Its volume ends 6% smaller than in the measured structure from which it began. The calculation leaves out thermal and zero-point expansion."]}, "run_times": {"this_property": ["r²SCAN single point (48 atoms, 16 k-points): 22 s on 4 vCPUs (Intel Xeon).", "r²SCAN single point (48 atoms, 60 k-points): 16 s on 16 vCPUs (Intel Xeon).", "r²SCAN single point with band energies, 2 runs (48 atoms, 16 k-points): 6 s (bands at 4 k-points) and 13 s (bands at 34 k-points) on 16 vCPUs (AMD EPYC).", "r²SCAN+SOC single point with band energies (48 atoms, 16 k-points, with a search for the band edges over many further k-points): 24 s on 16 vCPUs (AMD EPYC).", "Together these used 17 vCPU-minutes."]}}